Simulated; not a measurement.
{"material": "amorphous Si₆₅Al₁₈Ti₁₁Zr₆ oxide", "nominal_atomic_percent": {"Al": 6.19, "O": 65.64, "Si": 22.34, "Ti": 3.78, "Zr": 2.06}, "how_its_cells_were_made": "The learned potential PET-MAD-S 1.6 cooled 6 melts of about 98 atoms (starting temperature 3800 to 4400 K) at 83 to 97 K/ps, with its pressure corrected to DFT's, to 45% of their starting temperature, and then to 300 K in a few ps. VASP, in r²SCAN+rVV10 without spin, then relaxed each glass's atoms and volume at 0 K. Springs kept the hot anions from pairing. So fast a quench leaves more disorder than a real glass has, and the composition may really crystallise or unmix.", "cell": "Number 3 of 6. One cell's values scatter about the glass's.", "atoms_in_the_cell": {"Al": 6, "O": 65, "Si": 22, "Ti": 4, "Zr": 2}, "structure": {"method": "A learned potential's quench, last relaxed in r²SCAN+rVV10 by our DFT code.", "cubic_cell_side_angstrom": 11.175, "positions_angstrom": {"Al": [[1.03, 2.89, 3.97], [8.54, 4.76, 10.24], [10.71, 10.6, 6.31], [4.88, 7.92, 1.23], [6.63, 5.77, 8.66], [2.45, 9.67, 5.74]], "O": [[3.1, 8.68, 4.49], [7.52, 9.06, 4.41], [8.44, 5.19, 8.5], [3.82, 0.64, 8.5], [3.58, 11.13, 5.76], [3.88, 10.78, 3.19], [9.79, 7.92, 4.74], [8.45, 4.17, 3.06], [0.94, 6.89, 5.34], [11.06, 1.42, 0.08], [7.01, 0.24, 1.57], [0.68, 9.59, 5.27], [4.44, 6.67, 0.16], [0.59, 10.05, 10.61], [0.17, 2.47, 8.94], [3.78, 7.21, 8.42], [6.15, 4.61, 4.45], [9.0, 8.14, 2.23], [6.68, 7.46, 8.89], [2.42, 0.74, 10.77], [3.24, 8.74, 1.67], [2.44, 9.18, 7.37], [7.59, 10.02, 9.51], [6.69, 4.82, 10.29], [6.62, 2.84, 0.86], [4.86, 1.75, 4.24], [11.13, 7.75, 0.25], [9.25, 0.82, 8.42], [8.89, 6.0, 0.17], [6.37, 5.24, 1.84], [1.06, 4.18, 5.17], [2.11, 5.46, 7.19], [7.76, 1.03, 10.56], [7.93, 1.83, 3.96], [5.0, 0.12, 10.8], [1.5, 3.5, 2.41], [0.58, 8.19, 3.02], [10.82, 9.64, 7.74], [10.97, 5.52, 2.02], [0.55, 3.98, 11.15], [6.13, 8.81, 0.42], [2.22, 5.64, 1.03], [10.64, 5.46, 6.93], [0.06, 1.04, 6.69], [10.5, 2.5, 3.81], [1.13, 10.85, 1.7], [6.52, 0.76, 8.18], [9.14, 10.75, 5.6], [8.99, 2.03, 1.65], [9.51, 3.08, 7.2], [9.2, 8.02, 9.18], [9.33, 3.27, 10.39], [3.34, 9.55, 9.8], [2.15, 1.54, 4.21], [2.94, 5.16, 9.69], [7.74, 9.1, 7.1], [5.01, 9.53, 7.78], [6.48, 11.04, 5.73], [4.4, 4.13, 0.39], [8.17, 4.9, 5.98], [6.5, 2.8, 6.27], [7.69, 6.56, 3.74], [5.88, 5.16, 7.24], [1.23, 7.12, 9.02], [5.23, 8.28, 2.91]], "Si": [[3.46, 5.41, 0.02], [3.91, 9.14, 3.21], [9.09, 2.67, 3.16], [7.78, 9.96, 5.72], [6.6, 4.42, 6.01], [0.98, 0.28, 0.2], [9.27, 4.66, 7.14], [8.48, 7.95, 3.75], [7.17, 5.13, 3.27], [0.21, 8.11, 4.59], [2.47, 6.22, 8.55], [3.63, 8.81, 8.36], [7.8, 8.57, 8.63], [0.9, 5.43, 6.1], [10.4, 1.85, 7.77], [7.83, 0.46, 9.03], [1.0, 4.61, 1.42], [5.99, 4.29, 0.56], [3.54, 0.79, 4.28], [3.61, 11.17, 9.99], [7.64, 1.6, 0.92], [10.87, 2.81, 10.46]], "Ti": [[9.95, 6.84, 1.28], [6.5, 1.59, 4.94], [6.52, 10.45, 0.09], [5.03, 0.06, 7.3]], "Zr": [[1.23, 8.92, 1.34], [11.1, 8.58, 9.27]]}}, "density": {"method": "The volume that VASP's r²SCAN+rVV10 gave after the learned potential's quench.", "known_error": "It was 4% from the measured density (root mean square) in 45 oxide glasses and dense films.", "g_per_cm3": 2.61}, "thermal_conductivity": {"method": "Calculated by the harmonic theory of Allen and Feldman, in r²SCAN+rVV10 without spin, by our plane-wave PAW DFT code. That relaxed the cell's atoms again at its volume, to 0.003 eV/Å, and found its force constants by perturbation theory, at 500 eV and Γ. They were interpolated to 4×4×4 wavevectors, with the long-ranged forces of the Born charges. A mode's diffusivity sums its couplings to the others by the heat flux, and we gave that sum's delta function a Gaussian's standard deviation of 1.5 meV, which is four spacings of the lower half of the modes. The modes have Bose–Einstein statistics, and the structure is frozen at every temperature. Anharmonicity, the long free paths of sound waves, any electrons' heat and a film's interfaces are left out.", "known_error": "It usually reads low, and it failed its check on films. For about 55 bulk oxide glasses at room temperature, it gave a median 0.8 of the measured value, and 0.65 to 1.1 for eight in ten. About a quarter of those were measured as diffusivities, which we multiplied by our own heat capacities. For 19 oxide and nitride films the median was 0.8 too, but that range was 0.5 to 1.6, and it predicted the changes between one laboratory's films no better than assuming none. In–Zn and In–Ga–Zn oxides read 0.45 to 0.75, and no oxide of Hf or Zr could be checked. Other temperatures are nearly unchecked, and the cold values can be much lower still, as Si₃N₄'s was at 100 K.", "at_300_k_w_per_m_k": 0.821, "along_x_y_and_z_at_300_k_w_per_m_k": [0.721, 0.837, 0.904], "by_temperature_w_per_m_k": {"100 K": 0.416, "150 K": 0.574, "200 K": 0.683, "250 K": 0.761, "300 K": 0.821, "400 K": 0.903, "500 K": 0.955, "600 K": 0.989}}, "dielectric_response": {"method": "Perturbation theory in r²SCAN+rVV10 by our DFT code, on a shifted 2×2×2 mesh, with the ions' part from the harmonic modes at Γ. One soft mode can dominate that part in a cell.", "known_error": "These weren't themselves checked against measurements. In 356 oxide cells both constants were a median 2% above those of a method in VASP, whose static constant erred by about 25% against measured oxides. That one was 1.6 to 1.8 times too high for five of nine films with much La or Zr, and only 0.4 to 0.6 of the four highest measured constants, those of Nb₂O₅, SrTa₂O₆, LaLuO₃ and a bismuth borate.", "electronic_dielectric_constant": 2.53, "static_dielectric_constant": 5.21, "mean_born_charges_e": {"Al": 2.84, "O": -1.72, "Si": 3.3, "Ti": 3.55, "Zr": 4.16}}, "run_times": ["r²SCAN+rVV10 relaxation, perturbation theory with a field and Allen–Feldman sums in our DFT code (99 atoms): 415 s on 16 vCPUs (AMD EPYC)."]}